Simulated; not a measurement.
{"formula": "C15H12AuNO2", "space_group": "P-1", "property": "band gap", "method": {"name": "HSE06, without phonons or spin–orbit coupling, but for the values that name the coupling", "program": "dft", "known_error": ""}, "notes": ["The change that spin–orbit coupling makes to the gap is from HSE06 made self-consistent with it.", "Coordinates of k are in the reciprocal axes of the conventional cell."], "values": {"band_gap_eV": 3.25, "gap_type": "direct", "valence_top_at": "zone-boundary point k = (0, 0, 0.5)", "conduction_bottom_at": "zone-boundary point k = (0, 0, 0.5)", "least_direct_gap_eV": 3.25, "band_gap_with_spin_orbit_eV": 3.17, "least_direct_gap_with_spin_orbit_eV": 3.17}, "structure": {"cell": {"a": 5.975, "b": 6.816, "c": 15.655, "alpha": 97.02, "beta": 92.99, "gamma": 89.79}, "sites": [["N", "2i", 0.063, 0.2657, 0.3949], ["H", "2i", 0.1179, 0.186, 0.7484], ["H", "2i", 0.0742, 0.7945, 0.3926], ["H", "2i", 0.1347, 0.323, 0.2368], ["H", "2i", 0.1368, 0.7594, 0.8893], ["H", "2i", 0.2185, 0.0746, 0.0041], ["H", "2i", 0.2292, 0.3343, 0.0384], ["H", "2i", 0.3414, 0.8744, 0.5958], ["H", "2i", 0.3489, 0.4516, 0.7344], ["H", "2i", 0.3896, 0.0416, 0.2787], ["H", "2i", 0.4518, 0.2192, 0.9788], ["H", "2i", 0.4612, 0.5763, 0.1257], ["H", "2i", 0.5067, 0.9031, 0.8672], ["Au", "2i", 0.4212, 0.3203, 0.5488], ["C", "2i", 0.029, 0.7385, 0.7556], ["C", "2i", 0.0555, 0.7192, 0.0931], ["C", "2i", 0.0508, 0.7561, 0.2552], ["C", "2i", 0.0903, 0.7718, 0.6737], ["C", "2i", 0.1591, 0.6981, 0.1792], ["C", "2i", 0.1616, 0.7443, 0.3348], ["C", "2i", 0.1806, 0.7851, 0.8252], ["C", "2i", 0.2012, 0.292, 0.4503], ["C", "2i", 0.2725, 0.218, 0.988], ["C", "2i", 0.2997, 0.8489, 0.6602], ["C", "2i", 0.3762, 0.6224, 0.1843], ["C", "2i", 0.3894, 0.864, 0.8126], ["C", "2i", 0.3822, 0.6726, 0.3416], ["C", "2i", 0.4488, 0.8951, 0.7306], ["C", "2i", 0.4829, 0.608, 0.2639], ["O", "2i", 0.1662, 0.2542, 0.9068], ["O", "2i", 0.1605, 0.7146, 0.0281]], "relaxed_in": "r²SCAN+rVV10", "starting_structure": "a measured one from the Crystallography Open Database"}, "ground_state": {"method": "r²SCAN+rVV10", "program": "dft", "energy_above_hull_meV_per_atom": 263, "band_gap_eV": 2.57, "band_gap_with_spin_orbit_eV": 2.49, "magnetic_order": "none"}, "notes_on_the_results": {"notes": ["The valence bands are as high at Γ, to within 0.01 eV.", "The remaining notes are on the crystal's structure and ground state.", "Its volume ends 6% smaller than in the measured structure from which it began. The calculation leaves out thermal and zero-point expansion."]}, "run_times": {"this_property": ["HSE06 single point with band energies (62 atoms, 16 k-points, bands at 4 k-points): 63 s on 32 vCPUs (Intel Xeon).", "HSE06 single point with band energies (62 atoms, 9 k-points, bands at 1 k-point): 36 s on 16 vCPUs (Intel Xeon).", "HSE06+SOC single point with band energies (62 atoms, 9 k-points, bands at 1 k-point): 2.2 min on 32 vCPUs (Intel Xeon).", "Together these used 1.9 vCPU-hours."]}}